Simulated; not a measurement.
{"formula": "Ce2Sb", "space_group": "I4/mmm", "property": "surface energy and work function", "of": {"face": "(1 0 1)", "terminations": ["Ce, with Ce at 0.78 Å and Sb at 1.58 Å beneath it as cut", "Ce, with Sb at 0.80 Å beneath it as cut"]}, "method": {"name": "r²SCAN+rVV10 on a slab", "program": "dft", "known_error": "In our r²SCAN tests on four faces of Fe and Ni, work functions were 0.25 to 1.0 eV too low, and Fe's mean surface energy matched measurement; other magnets' are untested."}, "notes": ["The slab was started in the crystal's magnetic order, and no other was tried at the face.", "Its f electrons can settle in other orbitals than the crystal's, which isn't checked directly. In our tests that moved a metal's surface energy by about 0.1 J/m², and made an oxide's far too high.", "The surface stress is rough: in our test on one face of a metal, it went from 0.8 to 1.9 N/m with the mesh and the thickness.", "The moments are sizes, for each element's outermost atoms, however deep those lie. Each is within a sphere whose radius is about 0.4 of its atom's shortest bond, so a change in that bond at the face changes the value by that alone.", "The cut breaks 19.1 Ce–Ce (3.17 to 4.06 Å) and 14.4 Ce–Sb (3.27 to 3.33 Å) bonds per nm², for the two new faces together.", "The slab's two sides differ, so its energy and stress are their means, and any pair of numbers is in the order of the terminations.", "The slab is bare and stoichiometric. A learned potential (PET-OMat) chose its cut and starting positions, from which r²SCAN+rVV10 relaxed it, with its middle held. A reconstruction may have been missed, and no other thickness was tried.", "The values leave out spin–orbit coupling.", "The remaining notes are on the crystal's structure and ground state.", "r²SCAN leaves the 4f electron of trivalent Ce at the Fermi level, which can make an insulator a metal. A partly filled 4f shell has several states in r²SCAN, and a calculation can end in one that is up to 0.1 eV per atom above the lowest.", "r²SCAN+rVV10 can give a metal moments that are too large, or that the real one lacks, and can choose the wrong order."], "caution": "Some of these results are doubtful; see the notes after them.", "structure": {"cell": {"a": 4.482, "c": 18.111}, "sites": [["Ce", "4c", 0, 0.5, 0], ["Ce", "4e", 0, 0, 0.18], ["Sb", "4e", 0, 0, 0.3637]], "relaxed_in": "r²SCAN+rVV10", "starting_structure": "a measured one from the Crystallography Open Database", "slab": {"atoms": 18, "thickness_A": 13.1, "surface_cell": {"a": 4.48, "b": 9.59, "gamma": 103.5}}}, "values": {"mean_surface_energy_J_per_m2": 1.15, "work_function_eV": [2.83, 2.83], "mean_tensile_surface_stress_averaged_over_directions_N_per_m": 0.8, "outer_atoms_move_out_from_slab_middle_A": [{"Ce": -0.17}, {"Ce": -0.31}], "moment_within_spheres_of_topmost_atoms_μB": [{"Ce": 1.17}, {"Ce": 1.52}], "their_moment_within_spheres_in_the_crystal_μB": [{"Ce": 1.1}, {"Ce": 1.17}]}, "ground_state": {"method": "r²SCAN+rVV10", "program": "dft", "energy_above_hull_meV_per_atom": 0, "magnetic_order": "ferrimagnetic"}, "notes_on_the_results": {"notes": ["Those differ slightly, which adds to the error of any difference between the runs, and can by itself fail a check.", "Another cut of this face, which the learned potential puts about as low or lower, wasn't calculated to the end or failed a check.", "The remaining notes are on the crystal's structure and ground state.", "A further run with spin–orbit coupling ended with markedly other moments than the ground state's, which may or may not be the coupling's doing."]}, "run_times": {"this_property": ["The learned potential PET-OMat, first guess at the structure, which DFT may not use (6 atoms): 9 s on 4 vCPUs (Intel Xeon).", "The learned potential PET-OMat, screening and relaxations of candidate slabs, 3 runs (at most 96 atoms): from 42 s (1 face) to 4.2 min (12 faces) on 16 vCPUs, summing to 5.8 min.", "r²SCAN+rVV10 relaxation in a fixed cell (12 atoms, 81 k-points, spin-polarised, cell with vacuum, 6 steps): 8.7 min on 16 vCPUs (Intel Xeon).", "r²SCAN+rVV10 single point, 2 runs (spin-polarised): 7.1 min (6 atoms, 1,352 k-points) and 27 min (12 atoms, 169 k-points, cell with vacuum) on 16 vCPUs (Intel Xeon).", "r²SCAN+rVV10 relaxation in a fixed cell, 2 runs (18 atoms, 36 k-points, spin-polarised, cell with vacuum): 21 min (10 steps) and 30 min (8 steps) on 16 vCPUs (Intel Xeon).", "r²SCAN+rVV10 single point, 4 runs (spin-polarised): from 93 s (6 atoms, 1,235 k-points) to 21 min (18 atoms, 65 k-points, cell with vacuum) on 16 vCPUs (Intel Xeon), summing to 37 min.", "r²SCAN+rVV10 relaxation in a fixed cell, with its SCF unconverged, 4 runs (36 atoms, 18 k-points, spin-polarised, cell with vacuum): 73 min to 2.1 h each on 16 vCPUs, summing to 6.5 h.", "r²SCAN+rVV10 relaxation in a fixed cell, out of memory, 2 runs (36 atoms, 18 k-points, spin-polarised, cell with vacuum): 2 to 3 s each on 32 vCPUs (Intel Xeon).", "Together these used 140 vCPU-hours.", "These runs were for 5 cuts of its faces together."]}}